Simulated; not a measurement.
{"formula": "BaGaAlO4", "space_group": "C2", "property": "elastic stiffness", "method": {"name": "r²SCAN, from the stresses under strains of about 1% with the atoms relaxed, at 0 K", "program": "dft", "known_error": "In our tests of r²SCAN on semiconductors and insulators without moments, the bulk modulus was typically 6% from the measured one (167 crystals), and the shear modulus 4%, mostly too high (57)."}, "notes": ["The constants are the independent ones, in Voigt's notation, with x along a and y in the plane of a and b.", "The first three moduli are a polycrystal's, as Hill's means of Reuss's and Voigt's bounds, and they give the sound speeds and the Debye temperature. The hydrostatic bulk modulus is a single crystal's, in the limit of zero pressure. The minimum conductivity is Cahill's estimate of what vibrations alone would carry in the same solid fully disordered, at high temperature, and isn't the crystal's.", "An elastically stable crystal can still have unstable vibrations.", "The remaining notes are on the crystal's structure and ground state.", "The gap in r²SCAN is typically 20 to 30% too narrow, by our tests."], "values": {"bulk_modulus_GPa": 78.0, "shear_modulus_GPa": 38.8, "young_modulus_GPa": 99.8, "poisson_ratio": 0.29, "elastically_stable": true, "elastic_constants_GPa": {"C11": 123, "C12": 63.6, "C13": 49.9, "C22": 117, "C23": 49.7, "C33": 139, "C44": 50.1, "C55": 47.9, "C66": 31.8, "C15": 15.5, "C25": -2.8, "C35": 6.2, "C46": 1.6}, "density_g_per_cm3": 4.6, "hydrostatic_bulk_modulus_GPa": 77.6, "bulk_modulus_bounds_GPa": [77.6, 78.4], "shear_modulus_bounds_GPa": [37.2, 40.4], "universal_anisotropy_index": 0.44, "bulk_over_shear_modulus": 2.01, "young_moduli_along_x_y_z_GPa": [78.9, 77.2, 112], "linear_compressibilities_along_x_y_z_per_TPa": [4.43, 4.32, 4.14], "longitudinal_sound_speed_km_per_s": 5.31, "transverse_sound_speed_km_per_s": 2.9, "mean_sound_speed_km_per_s": 3.24, "debye_temperature_K": 388, "minimum_lattice_thermal_conductivity_W_per_m_K": 1.0}, "structure": {"cell": {"a": 9.173, "b": 5.259, "c": 8.917, "beta": 91.87}, "sites": [["Ba", "4c", 0.008, 0, 0.24], ["Ga", "4c", 0.1656, 0.47, 0.5551], ["Al", "4c", 0.1669, 0.522, 0.9451], ["O", "2a", 0, 0.6476, 0], ["O", "2b", 0, 0.2884, 0.5], ["O", "4c", 0.1657, 0.5815, 0.7507], ["O", "4c", 0.1797, 0.7475, 0.435], ["O", "4c", 0.1829, 0.194, 0.9803]], "relaxed_in": "r²SCAN", "starting_structure": "a calculated one from the Alexandria database"}, "ground_state": {"method": "r²SCAN", "program": "dft", "energy_above_hull_meV_per_atom": 14, "magnetic_order": "none"}, "run_times": {"this_property": ["r²SCAN relaxation in a fixed cell for the elastic constants, 9 runs (14 atoms, 96 k-points): from 12 s (3 steps) to 26 s (6 steps) on 16 vCPUs (AMD EPYC), summing to 3.0 min."]}}